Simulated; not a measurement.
{"material": "HfO2 with Ba on 3.12% of the cation sites and compensating vacancies on 1.56% of the O sites, as a (111) film at +1% biaxial strain", "wanted": "its permittivity, stiffness and piezoelectric constants", "series": ["Fluorite oxides with 1 Ba on cation sites and 1 anion vacancy, in a cell of 32 formula units, as a (111) film at +1% strain: the host changes", "HfO2 with 1 X on cation sites and 1 anion vacancy, in a cell of 32 formula units, as a (111) film at +1% strain: the element X changes", "HfO2 with 1 Ba on cation sites and 1 anion vacancy, in a cell of 32 formula units, as a (111) film: the strain changes"], "method": "Plane-wave PAW DFT in our DFT code, at 0 K, in a neutral periodic cell of 32 formula units, Hf31BaO63, with a smooth cutoff centred at 570 eV (510 in HSE06). Structures were searched with the learned potential PET-MAD, and relaxed on the forces of r²SCAN+rVV10. The cations are in one fixed quasi-random arrangement. Vacancies and guest anions are on the lowest sites that a search of each stress-free phase found. The search for the tetragonal phase leans against forms in which Hf and Zr lose their eighth bond, so such a form can lie lower. The film is a bulk cell with no surfaces, whose plane is held at this strain from the same composition's stress-free polar phase (positive is tensile). It can stretch and shear out of that plane. The other phases are clamped to that plane, each in the lowest of the orientations that fit it best. One that wasn't found may last in an orientation that fits less well. Values in r²SCAN, PBEsol and LDA are each relaxed again in that functional, on its own lattice. Gaps are between the last filled and the first empty level on four k-points that include Γ, after a search for lower electronic states, and HSE06's are on the r²SCAN+rVV10 structures. Optical permittivities and Born charges are by perturbation theory, on k-points that our DFT code refines. The ions' harmonic response, the stiffness and the Berry phases are by finite differences on the k-point (¼, ¼, ¼).", "definitions": "Permittivities are relative and at fixed strain, stiffnesses are at fixed field, and piezoelectric constants are the proper ones. All are those of one domain, with no part from moving walls, hopping defects or a change of phase. Axes 1, 2 and 3 are x, y and z, which lie along or near each cell's a, b and c. In the polar phase a is the long axis, and c points along the polarisation as counted from the fluorite structure. The tetragonal phase has a cell like the fluorite's, and its fourfold axis is that of its largest shift, which is usually a. d33f is along the normal of the film, with the plane across it clamped. A mean is a third of the trace. Stiffnesses are the slopes of the stress in the strained state, and C13 is that of σ3. The effective polar frequency is that at which one vibration with all the Born charges' strength would give the ions' part of the permittivity. The shifts are means along axis 3, for a field or a strain along it, and linearity is tested only there. Coordinations are Hoppe's effective ones.", "known_errors": ["Mean errors of r²SCAN+rVV10 against measurements at room temperature, with marks that were set beforehand: monoclinic and polar fluorites' static permittivity, 17% on 4 values (mark 25%); bulk yttria-stabilised zirconia's static permittivity, 21% on 4 values (mark 20%) and 44% on 1 change with doping, which misses; doped tetragonal and cubic films' static permittivity, 41% on 6 values (mark 25%), which misses; yttria-stabilised zirconia's optical permittivity, 9% on 1 value (mark 10%).", "For HfO2 and its alloys alone, the sizes were off by these amounts: static permittivity −31 to +145% (8 values).", "For ZrO2 and its alloys alone, the sizes were off by these amounts: static permittivity −11 to +27% (6 values); optical permittivity +9% (1 value).", "Laboratories differ by up to about half on these permittivities. Stiffnesses, piezoelectric constants, strained films and uncompensated vacancies weren't checked against measurements.", "Against denser k-meshes, in one or two doped cells, the semilocal permittivities, stiffnesses and e33 moved by 0.2% at most, and the shears' e by under 2%, but the one k-point splits tetragonal HfO2's two equal principal values by up to 6%.", "In 16 polar cells VASP, along our DFT code's patterns of shifts, differed on average by 2.9% in the ions' part of ε33, 3.7% in e33 and 0.6% in C33.", "In 3 doped hafnias, the standard deviation between two or three quasi-random arrangements was 0 to 2% in the monoclinic phase's mean static permittivity, 1 to 5% in the polar one's, 18 to 39% in the tetragonal one's and 7 to 43% in e33.", "In 5 doped zirconias, the standard deviation between two or three quasi-random arrangements was 0 to 1% in the monoclinic phase's mean static permittivity, 1 to 10% in the polar one's, 2 to 7% in the tetragonal one's and 3 to 32% in e33."], "doubts": ["Some of these results are doubtful; see the notes after them."], "phases": {"polar orthorhombic (Pca2₁)": {"mean_static_permittivity": {"r²SCAN+rVV10": 22.1, "r²SCAN": 23.1, "PBEsol": 23.6, "LDA": 22.2}, "static_permittivity_normal_to_the_film": {"r²SCAN+rVV10": 21.4, "r²SCAN": 22.2, "PBEsol": 22.8, "LDA": 21.5}, "static_permittivity_11_22_33": {"r²SCAN+rVV10": [19.8, 23.4, 23.2], "r²SCAN": [20.4, 24.5, 24.2], "PBEsol": [21.2, 25.3, 24.3], "LDA": [20.0, 23.8, 22.6]}, "mean_optical_permittivity": {"r²SCAN+rVV10": 4.7, "r²SCAN": 4.68, "PBEsol": 5.11, "LDA": 5.13}, "e33_C_per_m2": {"r²SCAN+rVV10": -1.36, "r²SCAN": -1.32, "PBEsol": -1.3, "LDA": -1.39}, "e31_C_per_m2": {"r²SCAN+rVV10": -1.91, "r²SCAN": -2.34, "PBEsol": -1.87, "LDA": -1.47}, "e32_C_per_m2": {"r²SCAN+rVV10": -1.64, "r²SCAN": -1.7, "PBEsol": -1.59, "LDA": -1.51}, "e15_C_per_m2": {"r²SCAN+rVV10": -0.34, "r²SCAN": -0.44, "PBEsol": -0.34, "LDA": -0.23}, "e24_C_per_m2": {"r²SCAN+rVV10": 0.52, "r²SCAN": 0.48, "PBEsol": 0.56, "LDA": 0.61}, "d33f_pm_per_V": {"r²SCAN+rVV10": -1.93, "r²SCAN": -2.37, "PBEsol": -1.89, "LDA": -1.46}, "C11_C22_C33_GPa": {"r²SCAN+rVV10": [354, 372, 376], "r²SCAN": [320, 370, 375], "PBEsol": [337, 356, 360], "LDA": [381, 374, 374]}, "C23_C13_C12_GPa": {"r²SCAN+rVV10": [118, 99, 127], "r²SCAN": [115, 86, 114], "PBEsol": [115, 98, 124], "LDA": [123, 116, 144]}, "C44_C55_C66_GPa": {"r²SCAN+rVV10": [92, 84, 120], "r²SCAN": [90, 76, 114], "PBEsol": [85, 77, 112], "LDA": [90, 88, 122]}, "gap_eV": {"r²SCAN+rVV10": 4.51, "r²SCAN": 4.53, "PBEsol": 3.95, "LDA": 3.93, "HSE06": 5.59}, "lattice_constants_A": {"r²SCAN+rVV10": [5.277, 5.04, 5.084], "r²SCAN": [5.293, 5.054, 5.101], "PBEsol": [5.272, 5.042, 5.082], "LDA": [5.225, 5.0, 5.036]}, "what_explains_them_in_r²SCAN+rVV10": {"angles_deg": [90.8, 90.7, 90.6], "volume_per_cation_site_A3": 33.8, "density_g_per_cm3": 10.254, "by_element": {"Ba": {"coordination": 7.0, "bond_A": 2.597, "bader_charge_e": 1.53, "mean_born_charge_e": 2.85, "shift_against_O_pm_per_MV_per_cm": 0.55, "shift_against_O_pm_per_percent_of_strain": -1.91}, "Hf": {"coordination": 6.6, "bond_A": 2.134, "bader_charge_e": 2.73, "mean_born_charge_e": 5.18, "shift_against_O_pm_per_MV_per_cm": 0.77, "shift_against_O_pm_per_percent_of_strain": -1.01}, "O": {"coordination": 3.3, "bond_A": 2.134, "bader_charge_e": -1.37, "mean_born_charge_e": -2.59}}, "mean_stress_in_the_plane_GPa": 3.4, "anions'_mean_polar_shift_A": 0.28, "vacancies'_and_guest_anions'_sites": [{"what": "anion vacancy", "bonded_sites": ["Ba", "Hf", "Hf"], "nearest_dopant_A": 2.0}], "effective_polar_frequency_per_cm": 295, "ions'_part_of_the_permittivity_33": {"linear": 18.5, "between fields of ±1 MV/cm": 18.5}, "with_the_ions_clamped": {"e33_C_per_m2": 0.58, "C33_GPa": 429}, "ions'_part_of_e33_C_per_m2": {"linear": -1.94, "between strains of ±0.5%": -1.94}}}, "tetragonal (P4₂/nmc)": {"orientation": "It has its fourfold axis at about 55° to the film's normal.", "mean_static_permittivity": {"r²SCAN+rVV10": 31.4, "r²SCAN": 31.4, "PBEsol": 34.0, "LDA": 31.4}, "static_permittivity_normal_to_the_film": {"r²SCAN+rVV10": 26.3, "r²SCAN": 25.9, "PBEsol": 28.6, "LDA": 27.1}, "static_permittivity's_principal_values": {"r²SCAN+rVV10": [25.8, 28.3, 40.1], "r²SCAN": [25.2, 30.2, 38.8], "PBEsol": [28.0, 30.2, 44.0], "LDA": [26.1, 27.8, 40.2]}, "mean_optical_permittivity": {"r²SCAN+rVV10": 4.74, "r²SCAN": 4.72, "PBEsol": 5.15, "LDA": 5.17}, "gap_eV": {"r²SCAN+rVV10": 4.73, "r²SCAN": 4.65, "PBEsol": 4.19, "LDA": 4.17, "HSE06": 5.91}, "lattice_constants_A": {"r²SCAN+rVV10": [5.109, 5.113, 5.136], "r²SCAN": [5.127, 5.132, 5.143], "PBEsol": [5.106, 5.111, 5.132], "LDA": [5.062, 5.067, 5.086]}, "share_of_Hf_and_Zr_with_eight_bonds_of_those_that_vacancies_allow": {"r²SCAN+rVV10": 0.48, "r²SCAN": 0.33, "PBEsol": 0.48, "LDA": 0.52}, "what_explains_them_in_r²SCAN+rVV10": {"angles_deg": [89.4, 92.1, 91.8], "volume_per_cation_site_A3": 33.5, "density_g_per_cm3": 10.345, "by_element": {"Ba": {"coordination": 8.5, "bond_A": 2.638, "bader_charge_e": 1.54, "mean_born_charge_e": 2.78, "shift_against_O_pm_per_MV_per_cm": 0.68}, "Hf": {"coordination": 6.7, "bond_A": 2.142, "bader_charge_e": 2.73, "mean_born_charge_e": 5.23, "shift_against_O_pm_per_MV_per_cm": 0.92}, "O": {"coordination": 3.4, "bond_A": 2.146, "bader_charge_e": -1.37, "mean_born_charge_e": -2.62}}, "mean_stress_in_the_plane_GPa": 2.3, "anions'_mean_tetragonal_shift_along_a_b_c_A": [0.04, 0.15, 0.17], "vacancies'_and_guest_anions'_sites": [{"what": "anion vacancy", "bonded_sites": ["Ba", "Hf", "Hf", "Hf"], "nearest_dopant_A": 2.1}], "effective_polar_frequency_per_cm": 239, "ions'_part_of_the_permittivity_33": {"linear": 22.9, "between fields of ±1 MV/cm": 23.4}}}, "monoclinic (P2₁/c)": {"orientation": "It has its long axis (when stress-free) at about 55° to the film's normal, its twofold axis at about 55° to the film's normal and the normal within its obtuse angle.", "mean_static_permittivity": {"r²SCAN+rVV10": 18.6, "r²SCAN": 18.9, "PBEsol": 19.4, "LDA": 18.6}, "static_permittivity_normal_to_the_film": {"r²SCAN+rVV10": 20.4, "r²SCAN": 20.8, "PBEsol": 21.2, "LDA": 20.1}, "static_permittivity's_principal_values": {"r²SCAN+rVV10": [16.1, 19.1, 20.5], "r²SCAN": [16.0, 19.7, 20.9], "PBEsol": [16.6, 20.3, 21.4], "LDA": [16.2, 19.2, 20.4]}, "mean_optical_permittivity": {"r²SCAN+rVV10": 4.72, "r²SCAN": 4.69, "PBEsol": 5.12, "LDA": 5.15}, "gap_eV": {"r²SCAN+rVV10": 4.5, "r²SCAN": 4.53, "PBEsol": 3.9, "LDA": 3.88, "HSE06": 5.57}, "lattice_constants_A": {"r²SCAN+rVV10": [5.091, 5.288, 4.924], "r²SCAN": [5.113, 5.3, 4.938], "PBEsol": [5.09, 5.29, 4.919], "LDA": [5.039, 5.249, 4.876]}, "what_explains_them_in_r²SCAN+rVV10": {"angles_deg": [89.7, 94.8, 90.0], "volume_per_cation_site_A3": 33.02, "density_g_per_cm3": 10.495, "by_element": {"Ba": {"coordination": 6.4, "bond_A": 2.573, "bader_charge_e": 1.52, "mean_born_charge_e": 2.91, "shift_against_O_pm_per_MV_per_cm": 0.58}, "Hf": {"coordination": 6.6, "bond_A": 2.116, "bader_charge_e": 2.71, "mean_born_charge_e": 5.15, "shift_against_O_pm_per_MV_per_cm": 0.5}, "O": {"coordination": 3.3, "bond_A": 2.114, "bader_charge_e": -1.36, "mean_born_charge_e": -2.58}}, "mean_stress_in_the_plane_GPa": -5.6, "vacancies'_and_guest_anions'_sites": [{"what": "anion vacancy", "bonded_sites": ["Ba", "Hf", "Hf"], "nearest_dopant_A": 2.1}], "effective_polar_frequency_per_cm": 335, "ions'_part_of_the_permittivity_33": {"linear": 14.0, "between fields of ±1 MV/cm": 14.1}}}}, "changes": {"from": "HfO2 with Ba on 3.12% of the cation sites and compensating vacancies on 1.56% of the O sites, as a (111) film at 0% biaxial strain", "the polar phase's static permittivity normal to the film": {"r²SCAN+rVV10": 0.0, "r²SCAN": 0.0, "PBEsol": 0.0, "LDA": 0.0, "methods_agree_on_the_sign": "too close to tell"}, "the polar phase's e33, in C/m²": {"r²SCAN+rVV10": 0.08, "r²SCAN": -0.01, "PBEsol": 0.07, "LDA": 0.16, "methods_agree_on_the_sign": "too close to tell"}, "the polar phase's d33 with its plane clamped, in pm/V": {"r²SCAN+rVV10": 0.34, "r²SCAN": 0.26, "PBEsol": 0.4, "LDA": 0.46, "methods_agree_on_the_sign": "yes"}, "the tetragonal phase's static permittivity normal to the film, with its fourfold axis at about 55° to the film's normal": {"r²SCAN+rVV10": -2.1, "r²SCAN": -4.2, "PBEsol": -2.2, "LDA": -1.1, "methods_agree_on_the_sign": "yes", "note": "In at least one method the other case's tetragonal cell is far from its pure phase."}}, "r²SCAN+rVV10_structure_of_the_polar_phase": {"cell_A": [[10.553, -0.058, -0.075], [-0.058, 10.081, -0.075], [-0.058, -0.058, 10.168]], "fractional_positions": {"Ba": "0.0086 0.0316 0.0127", "Hf": "0.9800 0.9886 0.5013; 0.0131 0.7603 0.7546; 0.0142 0.7554 0.2481; 0.9813 0.4834 0.9968; 0.9803 0.4959 0.5033; 0.0159 0.2613 0.7396; 0.0085 0.2676 0.2701; 0.7675 0.9887 0.7489; 0.7634 0.9890 0.2508; 0.7394 0.7610 0.0013; 0.7327 0.7583 0.5005; 0.7647 0.4899 0.7509; 0.7645 0.4930 0.2481; 0.7265 0.2559 0.9992; 0.7282 0.2546 0.4983; 0.4842 0.9858 0.9993; 0.4808 0.9868 0.5010; 0.5176 0.7565 0.7499; 0.5152 0.7569 0.2490; 0.4883 0.4933 0.9987; 0.4819 0.4900 0.4977; 0.5162 0.2558 0.7465; 0.5131 0.2562 0.2491; 0.2649 0.9851 0.7529; 0.2649 0.9870 0.2549; 0.2357 0.7526 0.9989; 0.2296 0.7570 0.5009; 0.2668 0.4942 0.7456; 0.2643 0.4905 0.2465; 0.2529 0.2631 0.9875; 0.2349 0.2548 0.4970", "O": "0.8634 0.8523 0.8706; 0.8813 0.8529 0.6247; 0.8643 0.8552 0.3787; 0.8744 0.8418 0.1338; 0.9330 0.5858 0.8221; 0.8144 0.5903 0.5716; 0.9311 0.5877 0.3231; 0.8149 0.5822 0.0669; 0.8642 0.3483 0.8747; 0.8815 0.3572 0.6235; 0.8619 0.3555 0.3771; 0.8882 0.3479 0.1264; 0.9286 0.0939 0.7820; 0.8087 0.0838 0.5538; 0.9346 0.0877 0.3099; 0.7925 0.0949 0.0788; 0.6157 0.8932 0.8773; 0.6309 0.8926 0.6251; 0.6127 0.8917 0.3761; 0.6305 0.8934 0.1257; 0.6817 0.6569 0.8190; 0.5651 0.6581 0.5689; 0.6814 0.6572 0.3200; 0.5685 0.6590 0.0717; 0.6146 0.3938 0.8732; 0.6322 0.3923 0.6243; 0.6127 0.3934 0.3744; 0.6337 0.3919 0.1250; 0.6778 0.1559 0.8193; 0.5632 0.1571 0.5702; 0.6770 0.1585 0.3195; 0.5506 0.1622 0.0671; 0.3698 0.8516 0.8762; 0.3810 0.8548 0.6274; 0.3639 0.8516 0.3768; 0.3872 0.8576 0.1258; 0.4331 0.5914 0.8217; 0.3165 0.5905 0.5702; 0.4301 0.5872 0.3174; 0.3164 0.5836 0.0690; 0.3705 0.3582 0.8672; 0.3841 0.3539 0.6200; 0.3610 0.3541 0.3693; 0.3872 0.3575 0.1205; 0.4257 0.0935 0.8257; 0.3133 0.0882 0.5708; 0.4297 0.0893 0.3226; 0.2920 0.0870 0.0707; 0.1292 0.8813 0.8709; 0.1287 0.8965 0.6249; 0.1129 0.8921 0.3777; 0.1468 0.8685 0.1373; 0.1797 0.6510 0.8213; 0.0658 0.6598 0.5749; 0.1818 0.6531 0.3263; 0.0714 0.6406 0.0781; 0.1196 0.3905 0.8767; 0.1351 0.3934 0.6234; 0.1146 0.3994 0.3777; 0.1318 0.3513 0.1233; 0.1749 0.1531 0.8261; 0.0632 0.1659 0.5569; 0.1765 0.1564 0.3161"}}, "notes_on_the_results": {"doubts": ["In every method the tetragonal cell has distorted with the cell's own period, and only 33 to 52% of the Hf and Zr that could have eight bonds keep them. That can halve its permittivity."]}, "run_times": ["one phase's search with PET-MAD, and its r²SCAN+rVV10 relaxations in our DFT code, 3 runs (95 atoms): 402 to 1,576 s each on 4 vCPUs (AMD EPYC).", "one phase's search with PET-MAD, and its r²SCAN+rVV10 relaxations in our DFT code, 3 runs (95 atoms): 606 to 2,092 s each on 8 vCPUs (AMD EPYC).", "one phase's r²SCAN+rVV10 relaxations in our DFT code as a clamped film, with starts and steps from PET-MAD, 3 runs (95 atoms): 107 to 453 s each on 8 vCPUs (AMD EPYC).", "r²SCAN+rVV10 relaxations and responses to fields and strains, for 3 phases, in our DFT code (95 atoms): 3,451 s on 16 vCPUs (AMD EPYC 9R45).", "the phases relaxed again in r²SCAN, in our DFT code, with steps from PET-MAD (95 atoms): 188 s on 8 vCPUs (AMD EPYC).", "r²SCAN relaxations and responses to fields and strains, for 3 phases, in our DFT code (95 atoms): 4,767 s on 16 vCPUs (Intel Xeon).", "the phases relaxed again in PBEsol, in our DFT code, with steps from PET-MAD (95 atoms): 550 s on 8 vCPUs (Intel Xeon).", "PBEsol relaxations and responses to fields and strains, for 3 phases, in our DFT code (95 atoms): 1,721 s on 16 vCPUs (Intel Xeon).", "the phases relaxed again in LDA, in our DFT code, with steps from PET-MAD (95 atoms): 188 s on 8 vCPUs (Intel Xeon).", "LDA relaxations and responses to fields and strains, for 3 phases, in our DFT code (95 atoms): 2,730 s on 16 vCPUs (Intel Xeon Platinum 8488C).", "HSE06 single points in our DFT code, with a search for lower electronic states (95 atoms): 2,998 s on 16 vCPUs (Intel Xeon)."]}